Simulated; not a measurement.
{"formula": "C16H18Br2N2Zn", "space_group": "P2_1/m", "property": "band gap", "method": {"name": "HSE06, without phonons or spin–orbit coupling, but for the values that name the coupling", "program": "dft", "known_error": ""}, "notes": ["Coordinates of k are in the reciprocal axes of the conventional cell."], "structure": {"cell": {"a": 9.177, "b": 7.455, "c": 12.313, "beta": 97.32}, "sites": [["N", "2e", 0.0206, 0.25, 0.0797], ["N", "2e", 0.2099, 0.25, 0.9326], ["H", "2e", 0.011, 0.25, 0.4439], ["H", "2e", 0.0842, 0.25, 0.6232], ["H", "2e", 0.1368, 0.25, 0.2812], ["H", "2e", 0.3521, 0.25, 0.6962], ["H", "2e", 0.4233, 0.25, 0.8973], ["H", "2e", 0.506, 0.25, 0.5153], ["H", "2e", 0.5946, 0.25, 0.2405], ["H", "2e", 0.7183, 0.25, 0.078], ["H", "2e", 0.8477, 0.25, 0.9501], ["H", "2e", 0.8983, 0.25, 0.7564], ["H", "4f", 0.1133, 0.5748, 0.4516], ["H", "4f", 0.2683, 0.0397, 0.5179], ["H", "4f", 0.2812, 0.5804, 0.3956], ["H", "4f", 0.4903, 0.6316, 0.6089], ["Zn", "2e", 0.2476, 0.25, 0.0983], ["C", "2e", 0.0176, 0.25, 0.2725], ["C", "2e", 0.0154, 0.25, 0.7835], ["C", "2e", 0.065, 0.25, 0.895], ["C", "2e", 0.1192, 0.25, 0.7105], ["C", "2e", 0.2675, 0.25, 0.75], ["C", "2e", 0.3087, 0.25, 0.8627], ["C", "2e", 0.5513, 0.25, 0.4374], ["C", "2e", 0.7189, 0.25, 0.4605], ["C", "2e", 0.7134, 0.25, 0.2511], ["C", "2e", 0.7841, 0.25, 0.1578], ["C", "2e", 0.7921, 0.25, 0.3562], ["C", "2e", 0.9377, 0.25, 0.1678], ["C", "2e", 0.9455, 0.25, 0.3643], ["C", "2e", 0.9651, 0.25, 0.978], ["C", "4f", 0.2325, 0.5817, 0.4722], ["Br", "4f", 0.3547, 0.5148, 0.17]], "relaxed_in": "r²SCAN+rVV10", "starting_structure": "a measured one from the Crystallography Open Database"}, "values": {"band_gap_eV": 2.69, "gap_type": "indirect, but nearly direct", "valence_top_at": "zone-boundary point k = (0, 0, 0.5)", "conduction_bottom_at": "Γ", "least_direct_gap_eV": 2.7, "least_direct_gap_at": "zone-boundary point k = (0, 0, 0.5)", "band_gap_with_spin_orbit_eV": 2.66}, "ground_state": {"method": "r²SCAN+rVV10", "program": "dft", "energy_above_hull_meV_per_atom": 152, "band_gap_eV": 1.95, "magnetic_order": "none"}, "notes_on_the_results": {"notes": ["At their nearest, the two edges' k-points lie 0.26 Å⁻¹ apart.", "The gap with spin–orbit coupling is HSE06's, less the 0.03 eV that the coupling takes from the gap in r²SCAN on this structure."]}, "run_times": {"this_property": ["HSE06 single point with band energies (78 atoms, 12 k-points, bands at 6 k-points): 41 s on 32 vCPUs (Intel Xeon).", "r²SCAN single point, 2 runs (78 atoms): 19 s (12 k-points) and 64 s (48 k-points) on 16 vCPUs (Intel Xeon).", "r²SCAN single point with band energies, 2 runs (78 atoms, 12 k-points): 40 s (bands at 59 k-points) and 52 s (bands at 20 k-points) on 16 vCPUs (Intel Xeon).", "r²SCAN+SOC single point with band energies (78 atoms, 12 k-points, with a search for the band edges over many further k-points): 55 s on 16 vCPUs (Intel Xeon).", "Together these used 83 vCPU-minutes.", "Of these, the runs added for a study of the band edges with spin–orbit coupling (methods run: r²SCAN, r²SCAN+SOC) used 61 vCPU-minutes.", "A calculation may also rest on runs that weren't added for it."]}}